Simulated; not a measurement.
{"series": "Core levels after a step on amorphous SiO₂ with 4.1 OH per nm²: first a precursor of Zr binds at O–H and loses NMe₂ as HNMe₂; then the grafted group loses NMe₂ as HNMe₂ to another O–H; and in this step the grafted group loses NMe₂ as HNMe₂ to another O–H", "what_changes": "the rest of the precursor", "about": "These values are gathered from the members' own records, and the series may have further members that aren't given here. A pair of members is compared in the methods that have both. The methods disagree on it if two put it in opposite orders, each by more than any stated margin, and it's otherwise too close to tell if one is within that margin. Signs are counted likewise. A percentage is null where the mean size is within the margin. Agreement between methods doesn't show that they're right.", "quantities": [{"quantity": "Zr 3d5/2 binding energy from the clean face's vacuum level, in eV", "methods_and_checks": ["Plane-wave PAW DFT in VASP 6.6.1, as the difference of total energies with and without a core hole, corrected on a surface for the hole's periodic images. Each functional takes the same structure, which r²SCAN+rVV10 in our DFT code relaxed, mostly from a learned potential's proposal. Each element's binding energies are tied to one measured line, so the functionals' agreement on their size shows little, and it's their changes between members that test them. The runs have a frozen core, and on our test molecules r²SCAN's 2p shifts of Al, Si, P and S were on average 6 to 7% larger than all-electron PySCF's, by up to 0.6 eV, and some metals' were off by as large a share or more. A small shift whose initial- and final-state parts nearly cancel can be off by a larger one. A member with unlike atoms of an element gives the sort that its note names. Unless the quantity names an element, that atom can be of another element from one member to the next, as the one that binds comes first. Outside metals each face has its own zero, its vacuum level, so a change of binding energy between faces includes that of their potentials, and spectra wouldn't show it as it stands. Members can differ in their site and coverage, and their own records have the known errors."], "members": [{"member": "Zr(NMe₂)₄", "note": "3d5/2 of Zr in C2H6NZr, bonded to N, and to 4 O of the surface; its sort is unchecked against measurements", "r²SCAN": 187.74, "HSE06": 187.78, "PBEsol": 187.39}, {"member": "ZrCp(NMe₂)₃", "note": "3d5/2 of Zr in C5H5Zr, bonded to 5 C, and to 3 O of the surface; its sort is unchecked against measurements", "r²SCAN": 187.89, "HSE06": 187.87, "PBEsol": 187.59}], "agreement": {"margin": 0.1, "all methods": {"on_each_member's_sign": {"agree": 2, "disagree": 0}, "on_each_pair's_order": {"agree": 0, "disagree": 0, "too_close_to_tell": 1}}, "HSE06 against r²SCAN": {"on_each_member's_sign": {"agree": 2, "disagree": 0}, "on_each_pair's_order": {"agree": 0, "disagree": 0, "too_close_to_tell": 1}, "mean_difference": 0.01, "mean_absolute_difference_as_percent_of_the_mean_size": 0.0, "mean_absolute_difference_in_changes_between_members_as_percent_of_their_mean_size": 40.0}, "PBEsol against r²SCAN": {"on_each_member's_sign": {"agree": 2, "disagree": 0}, "on_each_pair's_order": {"agree": 1, "disagree": 0}, "mean_difference": -0.325, "mean_absolute_difference_as_percent_of_the_mean_size": 0.2, "mean_absolute_difference_in_changes_between_members_as_percent_of_their_mean_size": 33.3}}}, {"quantity": "C 1s binding energy from the clean face's vacuum level, in eV", "methods_and_checks": ["Plane-wave PAW DFT in VASP 6.6.1, as the difference of total energies with and without a core hole, corrected on a surface for the hole's periodic images. Each functional takes the same structure, which r²SCAN+rVV10 in our DFT code relaxed, mostly from a learned potential's proposal. Each element's binding energies are tied to one measured line, so the functionals' agreement on their size shows little, and it's their changes between members that test them. The runs have a frozen core, and on our test molecules r²SCAN's 2p shifts of Al, Si, P and S were on average 6 to 7% larger than all-electron PySCF's, by up to 0.6 eV, and some metals' were off by as large a share or more. A small shift whose initial- and final-state parts nearly cancel can be off by a larger one. A member with unlike atoms of an element gives the sort that its note names. Unless the quantity names an element, that atom can be of another element from one member to the next, as the one that binds comes first. Outside metals each face has its own zero, its vacuum level, so a change of binding energy between faces includes that of their potentials, and spectra wouldn't show it as it stands. Members can differ in their site and coverage, and their own records have the known errors."], "members": [{"member": "Zr(NMe₂)₄", "note": "1s of C in C2H6NZr, bonded to 3 H and N; its sort is unchecked against measurements", "r²SCAN": 291.47, "HSE06": 291.49, "PBEsol": 291.43}, {"member": "ZrCp(NMe₂)₃", "note": "1s of C in C5H5Zr, bonded to H, 2 C and Zr; its sort is unchecked against measurements", "r²SCAN": 290.54, "HSE06": 290.68, "PBEsol": 290.57}], "agreement": {"margin": 0.1, "all methods": {"on_each_member's_sign": {"agree": 2, "disagree": 0}, "on_each_pair's_order": {"agree": 1, "disagree": 0}}, "HSE06 against r²SCAN": {"on_each_member's_sign": {"agree": 2, "disagree": 0}, "on_each_pair's_order": {"agree": 1, "disagree": 0}, "mean_difference": 0.08, "mean_absolute_difference_as_percent_of_the_mean_size": 0.0, "mean_absolute_difference_in_changes_between_members_as_percent_of_their_mean_size": 12.9}, "PBEsol against r²SCAN": {"on_each_member's_sign": {"agree": 2, "disagree": 0}, "on_each_pair's_order": {"agree": 1, "disagree": 0}, "mean_difference": -0.005, "mean_absolute_difference_as_percent_of_the_mean_size": 0.0, "mean_absolute_difference_in_changes_between_members_as_percent_of_their_mean_size": 7.5}}}, {"quantity": "shift from the substrate's own line, of a surface atom that the species has changed, in eV", "methods_and_checks": ["Plane-wave PAW DFT in VASP 6.6.1, as the difference of total energies with and without a core hole, corrected on a surface for the hole's periodic images. Each functional takes the same structure, which r²SCAN+rVV10 in our DFT code relaxed, mostly from a learned potential's proposal. Each element's binding energies are tied to one measured line, so the functionals' agreement on their size shows little, and it's their changes between members that test them. The runs have a frozen core, and on our test molecules r²SCAN's 2p shifts of Al, Si, P and S were on average 6 to 7% larger than all-electron PySCF's, by up to 0.6 eV, and some metals' were off by as large a share or more. A small shift whose initial- and final-state parts nearly cancel can be off by a larger one. A member with unlike atoms of an element gives the sort that its note names. Unless the quantity names an element, that atom can be of another element from one member to the next, as the one that binds comes first. Outside metals each face has its own zero, its vacuum level, so a change of binding energy between faces includes that of their potentials, and spectra wouldn't show it as it stands. Members can differ in their site and coverage, and their own records have the known errors."], "members": [{"member": "Zr(NMe₂)₄", "note": "1s of surface O bonded to Si, and to Zr of the species; its sort is unchecked against measurements", "r²SCAN": -1.33, "HSE06": -1.28, "PBEsol": -1.2}, {"member": "ZrCp(NMe₂)₃", "note": "1s of surface O bonded to Si, and to Zr of the species; its sort is unchecked against measurements", "r²SCAN": -1.27, "HSE06": -1.25, "PBEsol": -1.18}], "agreement": {"margin": 0.1, "all methods": {"on_each_member's_sign": {"agree": 2, "disagree": 0}, "on_each_pair's_order": {"agree": 0, "disagree": 0, "too_close_to_tell": 1}}, "HSE06 against r²SCAN": {"on_each_member's_sign": {"agree": 2, "disagree": 0}, "on_each_pair's_order": {"agree": 0, "disagree": 0, "too_close_to_tell": 1}, "mean_difference": 0.035, "mean_absolute_difference_as_percent_of_the_mean_size": 2.7, "mean_absolute_difference_in_changes_between_members_as_percent_of_their_mean_size": null}, "PBEsol against r²SCAN": {"on_each_member's_sign": {"agree": 2, "disagree": 0}, "on_each_pair's_order": {"agree": 0, "disagree": 0, "too_close_to_tell": 1}, "mean_difference": 0.11, "mean_absolute_difference_as_percent_of_the_mean_size": 8.5, "mean_absolute_difference_in_changes_between_members_as_percent_of_their_mean_size": null}}}]}